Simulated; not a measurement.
{"formula": "La2Ir3AuSn4", "space_group": "P-4m2", "property": "Bader charges", "method": {"name": "r²SCAN, with Bader's analysis of the density", "program": "our DFT code", "known_error": "In our tests on over 100 crystals, our DFT code's and VASP's mean charges of an element differed by 0.01 e in the median, and by about 0.3 e at most, in perchlorates, where our DFT code's match a calculation with all the electrons."}, "notes": ["Sites are numbered by element in the order of the structure's list, and are given only where an element's atoms differ by 0.05 e or more.", "A Bader charge is not an oxidation state: in a salt it's usually smaller, and in an alloy it also counts how the atoms share the space.", "Our own script averages the atoms' charges, and gives any maximum of the density on a bond between two like atoms of a non-metal or metalloid to those atoms.", "Electrons between the atoms, as in an electride, count as an atom's unless the density has a maximum there.", "The values leave out spin–orbit coupling."], "values": {"mean_charges_e": {"La": 1.64, "Ir": -1.42, "Au": -0.83, "Sn": 0.45}, "charges_of_unlike_sites_e": {"Ir1": -1.11, "Ir2": -1.57}, "mean_basin_volumes_Å3": {"La": 22.6, "Ir": 26.0, "Au": 23.8, "Sn": 19.6}}, "structure": {"cell": {"a": 4.578, "c": 10.762}, "sites": [["La", "2g", 0, 0.5, 0.254], ["Ir", "1a", 0, 0, 0], ["Ir", "2g", 0, 0.5, 0.6273], ["Au", "1b", 0.5, 0.5, 0], ["Sn", "1c", 0.5, 0.5, 0.5], ["Sn", "1d", 0, 0, 0.5], ["Sn", "2g", 0, 0.5, 0.8665]], "relaxed_in": "r²SCAN", "starting_structure": "a calculated one from the Alexandria database"}, "ground_state": {"method": "r²SCAN", "program": "our DFT code", "energy_above_hull_meV_per_atom": 47, "magnetic_order": "none"}, "run_times": {"this_property": ["Our DFT code, r²SCAN single point with Bader charges (10 atoms, 384 k-points, spin-polarised): 78 s on 16 vCPUs (AMD EPYC)."]}}